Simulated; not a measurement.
{"formula": "RhPd4Cu5", "space_group": "P4/mmm", "property": "orbital make-up of the electronic states", "method": {"name": "r²SCAN, with Löwdin's projections of the states", "program": "our DFT code", "known_error": "In our tests on 61 crystals, our DFT code and VASP agreed within 0.05 eV on a centre and 1 point on a share nine times in ten, but another choice of orbitals often changes a share by 10 to 60% of itself, and typically moves a centre by 0.1 eV, or by 0.3 for an early metal's d and 0.7 for a metal's p."}, "notes": ["Our DFT code projects the states on free atoms' orbitals, made orthogonal by Löwdin's method, and our own script averages over energy, so counts and shares are approximate.", "A shell's centre is the mean energy of the middle 80% of its filled states, over all its element's atoms, and its marks are the means around their 10% and 90% points. Its count includes its share of the bonds, so a formally empty shell has one too.", "Energies are from the Fermi level, and states are counted down to −12 eV. A shell may have gaps between its marks, so its centre is a mean and needn't be a level. Weight in a distant band can pull a mark far out, and the centre too.", "Densities of states are of both spins, and are converged to about 5%, except beside narrow peaks and in dips. Those at the Fermi level are averaged over about 0.1 eV, so beside a steep edge they take in its tail.", "The rest of the states lies in shells that aren't named, such as most elements' outer s, or in no orbital, as between the atoms. Most metals' empty p shells aren't projected on, so their neighbours' counts and shares take in part of that weight.", "The remaining notes are on the crystal's structure and ground state.", "r²SCAN can give a metal moments that are too large, or that the real one lacks, and can choose the wrong order."], "caution": "The crystal's structure or ground state is in some doubt; see the notes after the results.", "values": {"filled_shells": {"Rh 4d": {"electrons_per_atom": 8.4, "centre_eV": -2.48, "lower_mark_eV": -4.8, "upper_mark_eV": -0.5}, "Pd 4d": {"electrons_per_atom": 9.5, "centre_eV": -2.51, "lower_mark_eV": -4.5, "upper_mark_eV": -0.6}, "Cu 3d": {"electrons_per_atom": 9.7, "centre_eV": -2.18, "lower_mark_eV": -3.9, "upper_mark_eV": -0.8}}, "states_at_the_fermi_level_per_eV_per_atom": 0.58, "mean_states_per_eV_per_atom_in_ranges_from_the_fermi_level": {"−1.5 to 0 eV": 2.23, "−0.3 to 0 eV": 0.98, "0 to 0.3 eV": 0.51, "0 to 1.5 eV": 0.29}, "shares_at_the_fermi_level_percent": {"Pd 4d": 29, "Cu 3d": 29, "Rh 4d": 25, "the rest": 16}, "states_at_the_fermi_level_per_eV_per_atom_of_its_element": {"Rh 4d": 1.48, "Pd 4d": 0.43, "Cu 3d": 0.34}}, "structure": {"cell": {"a": 2.995, "c": 14.664}, "sites": [["Rh", "1a", 0, 0, 0], ["Pd", "2g", 0, 0, 0.1976], ["Pd", "2g", 0, 0, 0.3991], ["Cu", "1d", 0.5, 0.5, 0.5], ["Cu", "2h", 0.5, 0.5, 0.0972], ["Cu", "2h", 0.5, 0.5, 0.2988]], "relaxed_in": "r²SCAN", "starting_structure": "a calculated one from the Alexandria database"}, "ground_state": {"method": "r²SCAN", "program": "our DFT code", "energy_above_hull_meV_per_atom": 44, "magnetic_order": "ferromagnetic", "kind_of_order_is_decided_in_this_method": false}, "notes_on_the_results": {"notes": ["Within 1.5 eV of the Fermi level the density of states, per eV and atom and averaged over about 0.1 eV, is highest (3.90) at −1.35 eV. It stays above half of that from −1.83 to −0.98 eV, which reaches beyond those 1.5 eV. Within 1.5 eV of the Fermi level it is lowest (0.17) at +0.95 eV.", "The remaining notes are on the crystal's structure and ground state.", "The magnetic order is undecided, since the lowest states are too close to rank with confidence.", "The ground state leaves out spin–orbit coupling, which is strong on Rh, and can change or remove the moments, and with them the order and any gap."]}, "run_times": {"this_property": ["Our DFT code, r²SCAN single point with density of states (10 atoms, 432 k-points, 2,420-point k-mesh for the density of states, spin-polarised): 36 s on 16 vCPUs (AMD EPYC)."]}}